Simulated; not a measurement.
{"property": "segregation of a dopant, solute or vacancy to a planar fault", "host": "Pt", "host_structure": "fcc", "fault": "intrinsic stacking fault on (1 1 1)", "guest": "Si on a site of Pt", "series": ["Guests on sites of Pt at the intrinsic stacking fault on (1 1 1) in fcc Pt"], "definition": "A segregation energy is that of the cell with the guest at a site, less that with it at the reference, 12.6 Å from the fault's middle. A negative one means that the fault binds the guest.", "method": "r²SCAN, with plane waves and PAW, in a fixed periodic cell of 132 sites, in which the faults lie 25 Å apart and the guest 9.7 Å from its images. The learned potential PET-MAD, which knows no charge, relaxed 15 starts, with the guest or its neighbours pushed off each site. The plane waves faded out smoothly about a cutoff of 570 eV, with Gaussian smearing of 0.2 eV, and energies are taken to zero width. It was relaxed on 4×4×1 k-points, and its energy is on 7×7×2. The DFT code's search for lower electronic states ran on each final structure, on the coarser mesh, and included magnetic ones. PBEsol and RPBE repeated the main sites as single points on r²SCAN's structures, at 330 and 330 eV. The structures were scaled by 0.994 for PBEsol and 1.013 for RPBE, which brings the pure host to that functional's own volume. There is no spin–orbit coupling, and no vibration or temperature. Neighbours are listed out to 3.40 Å, or to 1.22 times the nearest one's distance if that is more.", "known_errors": "No segregation energy has been checked directly. The changes that they imply in an intrinsic fault's energy missed their check against four measured alloys of Cu and Ag, with 5 to 10% of solute: all fell, as measured, but the median error was 75% (8 mJ/m²), and the three of Cu fell too far. Wider or longer cells, or denser k-meshes, moved the energies of ten substitutional solutes in nonmagnetic elemental metals by 0.005 eV (5%) on average, and at most by 0.02. Larger cells weren't tried in compounds. A search with three times the starts and no symmetry changed one of 13 cases drawn at random, none of them an interstitial, by over 0.01 eV. That was Ni in TiN, by 0.06, which can leave its site in several directions. A metal's expansion is an estimate, corrected by the finer mesh's stress and a guessed stiffness, and can differ by 0.05 Å from its relaxed structure's.", "doubts": ["Some of these results are doubtful; see the notes after them."], "segregation_energy_on_the_site_nearest_the_fault's_middle_eV": {"r2SCAN": -0.099, "PBEsol": 0.144, "RPBE": -0.058}, "agreement": "The methods disagree on the sign. They span 0.243, or 242% of their mean size.", "sites": [{"height_ang": -1.17, "segregation_energy_eV": {"r2SCAN": -0.099, "PBEsol": 0.144, "RPBE": -0.058}, "r2SCAN": {"without_the_guest": {"stacking": "hexagonal", "neighbours_ang": "6 Pt at 2.787, 3 Pt at 2.806, 3 Pt at 2.832", "bader_charge_e": -0.01}, "neighbours_ang": "2 Pt at 2.429, 1 Pt at 2.503, 1 Pt at 2.512, 2 Pt at 2.518, 2 Pt at 2.961, 2 Pt at 3.001, 2 Pt at 3.306", "move_off_the_site_ang": 0.43, "bader_charge_e": 1.52, "segregation_on_the_coarser_mesh_eV": -0.064}}, {"height_ang": -3.46, "segregation_energy_eV": {"r2SCAN": -0.009, "PBEsol": -0.021, "RPBE": -0.018}, "r2SCAN": {"without_the_guest": {"stacking": "cubic", "neighbours_ang": "3 Pt at 2.781, 6 Pt at 2.787, 3 Pt at 2.806", "bader_charge_e": 0.01}, "neighbours_ang": "3 Pt at 2.636, 6 Pt at 2.741, 3 Pt at 2.829", "move_off_the_site_ang": 0.15, "bader_charge_e": 1.08, "segregation_on_the_coarser_mesh_eV": -0.006}}, {"height_ang": -5.73, "segregation_energy_eV": {"r2SCAN": -0.016}, "r2SCAN": {"without_the_guest": {"stacking": "cubic", "neighbours_ang": "6 Pt at 2.783, 6 Pt at 2.787", "bader_charge_e": 0.0}, "neighbours_ang": "2 Pt at 2.686, 1 Pt at 2.691, 4 Pt at 2.730, 1 Pt at 2.733, 1 Pt at 2.739, 2 Pt at 2.747, 1 Pt at 2.751", "move_off_the_site_ang": 0.03, "bader_charge_e": 1.08, "segregation_on_the_coarser_mesh_eV": -0.05}}, {"height_ang": -10.28, "segregation_energy_eV": {"r2SCAN": 0.002}, "r2SCAN": {"without_the_guest": {"stacking": "cubic", "neighbours_ang": "12 Pt at 2.787", "bader_charge_e": 0.0}, "neighbours_ang": "3 Pt at 2.711, 1 Pt at 2.717, 3 Pt at 2.727, 3 Pt at 2.735, 2 Pt at 2.752", "move_off_the_site_ang": 0.01, "bader_charge_e": 1.07, "segregation_on_the_coarser_mesh_eV": -0.005}}, {"height_ang": -12.56, "role": "the reference", "stands_at_eV": 0.0, "r2SCAN": {"without_the_guest": {"stacking": "cubic", "neighbours_ang": "12 Pt at 2.787", "bader_charge_e": 0.0}, "neighbours_ang": "2 Pt at 2.714, 3 Pt at 2.717, 3 Pt at 2.727, 2 Pt at 2.742, 2 Pt at 2.748", "move_off_the_site_ang": 0.01, "bader_charge_e": 1.07}}], "change_in_the_fault's_energy_for_each_percent_of_those_sites_mJ_per_m2": {"about": "It's an estimate for dilute guests spread at random, with no segregation. One part sums the energies on the 6 atomic planes of Pt nearest the fault, and is uncertain by about 0.7, from the reference alone. The other is from the fault's own stress, as each per cent changes the lattice by −0.063%, taken as alike along all axes.", "r2SCAN": -8.5, "its_parts": {"from_the_sites": -5.9, "from_the_lattice": -2.6}}, "relaxation_volume_at_the_reference_from_the_cell's_pressure_r2SCAN_ang3": -2.9, "clean_fault_r2SCAN": {"energy_mJ_per_m2": 336, "expansion_along_the_normal_ang": 0.08, "volume_for_each_site_ang3": 15.36}, "perfect_crystal_r2SCAN": {"space_group": "Fm-3m (225)", "unstrained_cell_to_which_the_indices_refer": {"a_ang": 3.942, "b_ang": 3.942, "c_ang": 3.942, "alpha": 90.0, "beta": 90.0, "gamma": 90.0}, "bulk_modulus_at_fixed_shape_and_sites_GPa": 271}, "structures_r2SCAN": {"about": "The atoms are those nearest the guest, in Å from it, with z along the fault's normal.", "cell_ang": [[8.361, -4.827, 0.0], [0.0, 9.655, 0.0], [0.0, 0.0, 25.116]], "at_a_height_of_-1.17_ang": ["Si 0.000 0.000 0.000", "Pt 2.379 0.489 -0.001", "Pt -2.379 0.489 -0.001", "Pt 0.000 -1.143 2.227", "Pt 0.000 -1.159 -2.228", "Pt -1.436 -2.068 -0.016", "Pt 1.436 -2.068 -0.016", "Pt 1.353 1.251 -2.318", "Pt -1.353 1.251 -2.318", "Pt 1.392 1.253 2.345", "Pt -1.392 1.253 2.345", "Pt 1.377 3.005 -0.022", "Pt -1.377 3.005 -0.022", "Pt -2.803 -1.196 -2.297", "Pt 2.803 -1.196 -2.297", "Pt -2.810 -1.182 2.298", "Pt 2.810 -1.182 2.298", "Pt 0.000 3.637 2.307", "Pt 0.000 -4.348 -0.037", "Pt 0.000 3.672 -2.332", "Pt -1.393 -3.602 2.300", "Pt 1.393 -3.602 2.300", "Pt -1.422 -3.601 -2.318", "Pt 1.422 -3.601 -2.318", "Pt 0.000 0.414 4.618", "Pt -1.388 -0.388 -4.556", "Pt 1.388 -0.388 -4.556", "Pt 4.119 1.210 -2.306", "Pt -4.119 1.210 -2.306", "Pt 0.000 2.044 -4.588"], "at_the_reference": ["Si 0.000 0.000 0.000", "Pt -1.356 -0.781 2.215", "Pt 1.372 -0.782 2.211", "Pt 0.009 1.581 2.210", "Pt -1.354 0.794 -2.217", "Pt 0.009 -1.569 -2.219", "Pt 1.372 0.793 -2.218", "Pt -1.358 -2.364 -0.002", "Pt -2.728 0.008 -0.002", "Pt 1.380 -2.368 -0.004", "Pt -1.361 2.382 -0.003", "Pt 2.747 0.006 -0.004", "Pt 1.379 2.378 -0.005", "Pt -2.808 -1.619 -2.279", "Pt 0.009 -3.247 2.274", "Pt -2.807 1.634 2.275", "Pt 2.825 1.632 2.272", "Pt 2.826 -1.621 -2.280", "Pt 0.009 3.259 -2.281", "Pt -4.150 -0.779 2.264", "Pt -2.751 -3.204 2.264", "Pt 0.009 -1.605 4.515", "Pt -1.386 0.812 4.515", "Pt 1.403 0.811 4.513", "Pt -1.386 -0.800 -4.520", "Pt -1.392 -3.989 -2.270", "Pt -4.150 0.792 -2.269", "Pt 1.404 -0.800 -4.521", "Pt 0.009 1.616 -4.521", "Pt 2.769 -3.205 2.264"]}, "notes_on_the_results": {"doubts": ["The lowest form found isn't the same at every site, so a lower one may have been missed at some."]}, "run_times": ["r²SCAN relaxation of the perfect crystal, in the DFT code (1 atoms): 16 s on 8 vCPUs (AMD EPYC).", "r²SCAN relaxation of a fault, with single points of it and of the perfect crystal, in the DFT code (11 atoms): 445 s on 16 vCPUs (AMD EPYC).", "a search of a guest's sites and forms on the learned potential PET-MAD (132 atoms): 65 s on 16 vCPUs (Intel Xeon).", "r²SCAN runs of the wide cell without a guest, in the DFT code, 2 runs (132 atoms): 60 to 1,189 s each on 16 vCPUs (AMD EPYC).", "r²SCAN relaxation and single point of a guest at one site, in the DFT code, 7 runs (132 atoms): 1,280 to 6,217 s each on 16 vCPUs (AMD EPYC, AMD EPYC 9755, Intel Xeon 6975P-C).", "r²SCAN relaxation and single point of a guest at one site, in the DFT code, 3 runs (132 atoms): 139 to 154 s each on one H100.", "PBEsol search for the perfect crystal's volume, in the DFT code (1 atoms): 5 s on 8 vCPUs (AMD EPYC).", "PBEsol single points on r²SCAN's structures, in the DFT code, 3 runs (132 atoms): 1,130 to 1,161 s each on 16 vCPUs (AMD EPYC 9755, Intel Xeon Platinum 8488C).", "RPBE search for the perfect crystal's volume, in the DFT code (1 atoms): 5 s on 8 vCPUs (AMD EPYC).", "RPBE single points on r²SCAN's structures, in the DFT code, 3 runs (132 atoms): 819 to 1,195 s each on 16 vCPUs (AMD EPYC 9755, Intel Xeon 6975P-C)."]}